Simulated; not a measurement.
{"formula": "Au2GeSb", "space_group": "R-3m", "property": "electric field gradients and quadrupole couplings", "method": {"name": "r²SCAN", "program": "dft", "known_error": "These runs use's own PAW data, which differ from the ground state's."}, "notes": ["The gradients are for atoms at rest. Vzz is the tensor's principal value of largest size. A coupling is the size of eQVzz/h, for the isotope's tabulated quadrupole moment Q (Stone, IAEA, INDC(NDS)-0833, 2021).", "Spin–orbit coupling is left out, which can move the gradients at and beside Au and Sb. In our tests it moved some heavy elements' by next to nothing, and Bi's in Bi₂Se₃ by over half."], "caution": "Some of these results are doubtful; see the notes after them.", "structure": {"cell": {"a": 3.955, "c": 18.704}, "sites": [["Au", "6c", 0, 0, 0.2588], ["Ge", "3a", 0, 0, 0], ["Sb", "3b", 0, 0, 0.5]], "relaxed_in": "r²SCAN", "starting_structure": "a calculated one from the Alexandria database"}, "values": {"sites": {"Au": {"Vzz_1e21_V_per_m2": 1.16, "asymmetry": 0.0, "Vzz_axis": "along c", "isotope": "197Au", "quadrupole_coupling_size_MHz": 15.3, "highest_NQR_line_MHz": 7.64}, "Ge": {"Vzz_1e21_V_per_m2": 4.46, "asymmetry": 0.0, "isotope": "73Ge", "quadrupole_coupling_size_MHz": 21.1, "highest_NQR_line_MHz": 3.52}, "Sb": {"Vzz_1e21_V_per_m2": -3.18, "asymmetry": 0.0, "isotope": "121Sb", "quadrupole_coupling_size_MHz": 41.8, "highest_NQR_line_MHz": 12.5}}}, "ground_state": {"method": "r²SCAN", "program": "dft", "energy_above_hull_meV_per_atom": 105, "magnetic_order": "none"}, "notes_on_the_results": {"notes": ["At Au, a coarser mesh of k-points changes the gradient by 8%.", "By Löwdin's projections in the DFT code, Au's d orbitals hold 9.57 electrons, and dxy + dx²−y² − (dxz + dyz)/2 − dz² is −0.01, with z along the axis of Vzz. These counts move charge from anions to cations, so they compare only between sites with like neighbours, and to about 0.03 electron. A positive imbalance makes Vzz more positive, but uneven p orbitals, which aren't counted, often outweigh it.", "The gradient at Au is less sure than the known error says. Those of linear gold(I) were 11 to 38% too small, and those of square-planar gold(III) up to 1.9 mm/s off, most of all where the measured one is near zero.", "At Ge and Sb, a coarser mesh of k-points may change the gradient by up to a quarter, or by 0.04 × 10²¹ V/m² where it is small."]}, "run_times": {"this_property": ["r²SCAN single point with electric field gradients (4 atoms, 12,544 k-points): 4.9 min on 4 vCPUs (Intel Xeon).", "r²SCAN single point with electric field gradients on a coarser k-mesh as a check (4 atoms, 5,324 k-points): 71 s on 4 vCPUs (Intel Xeon).", "r²SCAN single point (4 atoms, 2,916 k-points): 16 s on 4 vCPUs (AMD EPYC).", "Together these used 25 vCPU-minutes."]}}